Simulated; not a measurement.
{"formula": "K3Cu3P2", "space_group": "R-3m", "property": "orbital make-up of the electronic states", "method": {"name": "r²SCAN, with Löwdin's projections of the states", "program": "our DFT code", "known_error": "In our tests on 61 crystals, our DFT code and VASP agreed within 0.05 eV on a centre and 1 point on a share nine times in ten, but another choice of orbitals often changes a share by 10 to 60% of itself, and typically moves a centre by 0.1 eV, or by 0.3 for an early metal's d and 0.7 for a metal's p."}, "notes": ["Our DFT code projects the states on free atoms' orbitals, made orthogonal by Löwdin's method, and our own script averages over energy, so counts and shares are approximate.", "A shell's centre is the mean energy of the middle 80% of its filled states, over all its element's atoms, and its marks are the means around their 10% and 90% points. Its count includes its share of the bonds, so a formally empty shell has one too.", "Energies are from the valence-band top, and states are counted down to −12 eV, or −17 for K 3p and P 3p. A shell may have gaps between its marks, so its centre is a mean and needn't be a level. Weight in a distant band can pull a mark far out, and the centre too.", "The shares of the highest filled and the lowest empty state are means over any states that are degenerate with them. Those within 0.3 eV can differ, since a flatter band nearby can outweigh that state.", "The remaining notes are on the crystal's structure and ground state.", "The gap in r²SCAN is typically 20 to 30% too narrow, by our tests."], "caution": "Some of these results are doubtful; see the notes after them.", "values": {"filled_shells": {"K 3p": {"electrons_per_atom": 6.0, "centre_eV": -14.57, "lower_mark_eV": -15.2, "upper_mark_eV": -14.2}, "Cu 3d": {"electrons_per_atom": 9.8, "centre_eV": -2.13, "lower_mark_eV": -3.3, "upper_mark_eV": -1.1}, "P 3p": {"electrons_per_atom": 4.5, "centre_eV": -2.09, "lower_mark_eV": -4.0, "upper_mark_eV": -0.3}}, "shares_within_0.3_eV_of_the_valence_band_top_percent": {"P 3p": 48, "Cu 3d": 40, "the rest": 13}, "shares_within_0.3_eV_of_the_conduction_band_bottom_percent": {"P 3p": 7, "Cu 3d": 2, "the rest": 91}, "shares_of_the_highest_filled_state_percent": {"Cu 3d": 50, "P 3p": 32, "the rest": 18}, "shares_of_the_lowest_empty_state_percent": {"P 3p": 5, "Cu 3d": 2, "the rest": 93}}, "structure": {"cell": {"a": 5.674, "c": 19.913}, "sites": [["K", "3a", 0, 0, 0], ["K", "6c", 0, 0, 0.4084], ["Cu", "9d", 0.5, 0, 0.5], ["P", "6c", 0, 0, 0.243]], "relaxed_in": "r²SCAN", "starting_structure": "a measured one from the Crystallography Open Database"}, "ground_state": {"method": "r²SCAN", "program": "our DFT code", "energy_above_hull_meV_per_atom": 0, "magnetic_order": "none"}, "notes_on_the_results": {"notes": ["The highest energy at which K 3p holds most of the states is −14.20 eV, and the next band begins 3.55 eV above that.", "The rest of the states lies in shells that aren't named, such as most elements' outer s, or in no orbital, as between the atoms. At the conduction-band bottom it is so large that the named shells are a poor description. Most metals' empty p shells aren't projected on, so their neighbours' counts and shares take in part of that weight."]}, "run_times": {"this_property": ["Our DFT code, r²SCAN single point with density of states (8 atoms, 6×6×6 k-mesh, 12×12×12 k-mesh for the density of states): 10 s on 16 vCPUs (AMD EPYC)."]}}